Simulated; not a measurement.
{"formula": "C4H8BrNO2", "space_group": "P2_12_12_1", "property": "refractive index and optical absorption", "method": {"name": "r²SCAN+rVV10 by independent particles, moved to HSE06's gap, without excitons, local fields, phonons or spin–orbit coupling", "program": "dft", "known_error": "In our tests on three crystals of molecules or rare-gas atoms the refractive index was 6 to 9% too high, partly because their relaxed cells are denser than the measured ones."}, "notes": ["The onsets rest on HSE06's gap, which is too narrow in such crystals, and leave out excitons, which lower a real edge and so take back much of that error, or reverse it. In our two tests, that gap lay 0.3 and 0.4 eV above the measured edge of absorption.", "Coordinates of k are in the reciprocal axes of the conventional cell.", "The remaining notes are on the crystal's structure and ground state.", "In a crystal of molecules, the gap in r²SCAN+rVV10 was typically 35 to 45% narrower than by G₀W₀ in our tests."], "caution": "Some of these results are doubtful; see the notes after them.", "values": {"refractive_index_at_long_wavelengths": 1.64, "electronic_permittivity": 2.7, "refractive_index_at_589_nm": 1.66, "refractive_index_at_589_nm_by_polarisation": {"along a": 1.66, "along b": 1.69, "along c": 1.64}, "birefringence_at_long_wavelengths": 0.047, "birefringence_at_589_nm": 0.049, "abbe_number": 51, "onset_of_direct_absorption_at_1_per_μm_eV": 5.94, "onset_above_band_gap_eV": 0.06, "onset_of_direct_absorption_at_10_per_μm_eV": 7.24, "direct_absorption_at_589_nm_per_μm": 0, "efficiency_of_an_ideal_solar_cell_0.5_μm_thick_by_direct_absorption_percent": 0.0}, "structure": {"cell": {"a": 6.098, "b": 9.309, "c": 10.942}, "sites": [["C", "4a", 0.0913, 0.1541, 0.3819], ["C", "4a", 0.142, 0.8703, 0.7285], ["C", "4a", 0.1841, 0.2339, 0.2721], ["C", "4a", 0.2345, 0.016, 0.7637], ["H", "4a", -0.0127, 0.8558, 0.7773], ["H", "4a", 0.046, 0.4165, 0.9282], ["H", "4a", 0.0825, 0.6723, 0.1028], ["H", "4a", 0.0572, 0.2466, 0.2026], ["H", "4a", 0.0802, 0.7566, 0.5682], ["H", "4a", 0.1839, 0.1735, 0.4657], ["H", "4a", 0.2284, 0.9055, 0.5479], ["H", "4a", 0.2487, 0.3389, 0.2963], ["O", "4a", 0.1164, 0.0012, 0.3518], ["O", "4a", 0.1852, 0.1313, 0.7215], ["N", "4a", 0.0971, 0.8633, 0.596], ["Br", "4a", 0.0984, 0.5328, 0.4885]], "relaxed_in": "r²SCAN+rVV10", "starting_structure": "a measured one from the Crystallography Open Database"}, "ground_state": {"method": "r²SCAN+rVV10", "program": "dft", "energy_above_hull_meV_per_atom": 165, "magnetic_order": "none"}, "notes_on_the_results": {"notes": ["Every transition is moved up by 0.99 eV, which makes the least direct gap 5.87 eV, as in HSE06. That is also its band gap.", "The transition across r²SCAN+rVV10's least direct gap, at a point near k = (0.43, 0, 0), is weak: its Kane energy 2|p|²/m is 0.06 eV, as a mean over polarisations (0.17 along a, 0.01 along b and 0.00 along c). Several states lie at each end, and the Kane energy is summed over those at one end. The first transition at that point whose mean Kane energy is 1 eV or more lies 1.34 eV higher.", "Some polarisation reaches 1 per μm at 5.90 eV, and at 6.00 eV all of them do, a spread of 0.10 eV. By axis, it is first reached at 5.90 eV along a, 6.00 eV along b and 5.96 eV along c.", "Up to 13 eV, the mean ε₂, smoothed by 0.1 eV, has peaks of 0.48 at 6.3 eV, 2.9 at 7.6 eV, 3.0 at 9.8 eV and 3.0 at 10.5 eV.", "Spin–orbit coupling, which is left out, narrows the least direct gap by 0.13 eV, and may move the onsets by as much."]}, "run_times": {"this_property": ["HSE06 single point with band energies (64 atoms, 12 k-points, bands at 8 k-points): 78 s on 16 vCPUs (Intel Xeon).", "r²SCAN+rVV10 single point with independent-particle optics (64 atoms, 45 k-points, 248 bands, k·p interpolation between the k-points): 2.2 min on 16 vCPUs (Intel Xeon).", "r²SCAN+rVV10 single point with independent-particle optics (64 atoms, 45 k-points, 1 k-point for the optics, 103 empty bands): 89 s on 16 vCPUs (Intel Xeon).", "Together these used 80 vCPU-minutes."]}}